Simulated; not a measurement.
{"formula": "Cs3Nb2AsSe11", "space_group": "Cc", "property": "the paramagnet's gap, local moments and mass enhancement, from its d electrons' repulsion", "method": {"name": "DFT+DMFT, starting from the crystal as relaxed in r²SCAN+rVV10", "program": "w2dynamics 1.1.5; Quantum ESPRESSO 7.5; TRIQS 4.0.2", "settings": {"double_counting": "fixed", "bands": "pbesol", "kelvin": 600, "anion_u": true}, "run_in": "PBEsol+DMFT at 600 K with a fixed double counting", "by_quantity": ["band gap: PBEsol+DMFT at 600 K with a fixed double counting, paramagnetic"], "in_general": "Dynamical mean-field theory solves open d shells' density–density repulsion by quantum Monte Carlo, without magnetic order, spin–orbit coupling or correlations between atoms. It starts from DFT, with a fixed U lowering anions' p levels. U is from linear response (±0.5 eV), and J 70% of the atom's. Gaps are mostly within 1 eV of measurement (Fe₂O₃'s is nearly doubled), γ within about threefold. Some Mott insulators stay metallic. This calculation starts from PBEsol's bands. In our tests its gaps on r²SCAN's and PBEsol's bands differed by up to about 0.8 eV, either way. On r²SCAN's its γ was lower in 9 of 10 metals, typically by 15%, and so further below measurement in 8. On r²SCAN's bands over a third of the high-spin oxides of Mn, Fe and Co didn't settle, and so got no values. On PBEsol's, the fluoride MnF₂'s gap is 2 to 4 eV too narrow. Quantum ESPRESSO gives the bands and U. TRIQS gives the orbitals and lattice sums, and w2dynamics the Monte Carlo, which TRIQS repeats. Our own scripts run the loop, fit the self-energy, and derive gaps, masses and γ.", "caveats": ["A broad band may give none, though it holds many states. The gap is found from a self-energy that is continued from imaginary frequencies, so gaps that differ by under about 0.4 eV may differ only by noise.", "Hund's coupling, the double counting and the use of a U on anions were chosen here to suit measured gaps, masses and heat capacities, perhaps including this crystal's."]}, "values": {"paramagnet's_state_by_DMFT_(insulator_semimetal_bad_metal_damped_metal_or_Fermi_liquid)": "insulator", "paramagnet's_gap_by_DMFT_in_eV": 1.5, "magnetic_ions'_share_of_the_states_at_the_poorer_edge_of_the_gap_by_DMFT_taken_as_0_if_there_is_no_gap_or_a_wide_band_sets_it_in_%": 0, "mass_enhancement_by_DMFT": null, "electronic_heat_capacity_coefficient_γ_by_DMFT_per_formula_unit_in_mJ/(mol_K²)": null, "paramagnet's_largest_lasting_local_moment_along_one_axis_by_DMFT_in_μB": 0.1, "largest_instantaneous_local_moment_along_one_axis_by_DMFT_in_μB": 1.67}, "structure": {"cell": {"a": 15.275, "b": 13.748, "c": 10.223, "beta": 98.51}, "sites": [["Cs", "4a", 0, 0.0682, 0], ["Cs", "4a", 0.1064, 0.4217, 0.7595], ["Cs", "4a", 0.2501, 0.0761, 0.6695], ["Nb", "4a", 0.1967, 0.2325, 0.2742], ["Nb", "4a", 0.3784, 0.2998, 0.0877], ["As", "4a", 0.4628, 0.1658, 0.8279], ["Se", "4a", 0.0268, 0.1659, 0.6712], ["Se", "4a", 0.0874, 0.31, 0.0856], ["Se", "4a", 0.1132, 0.3379, 0.4324], ["Se", "4a", 0.1305, 0.0868, 0.3299], ["Se", "4a", 0.2024, 0.2122, 0.0195], ["Se", "4a", 0.2929, 0.4608, 0.029], ["Se", "4a", 0.3005, 0.4055, 0.2478], ["Se", "4a", 0.3229, 0.2586, 0.4736], ["Se", "4a", 0.3638, 0.1716, 0.2918], ["Se", "4a", 0.3907, 0.1115, 0.013], ["Se", "4a", 0.3954, 0.3221, 0.8352]], "relaxed_in": "r²SCAN+rVV10", "starting_structure": "a measured one from the Crystallography Open Database"}, "notes_on_the_results": {"notes": ["DFT+DMFT of the paramagnet at 600 K, by w2dynamics and TRIQS on Quantum ESPRESSO's PBEsol bands without spin. A fixed U, from linear response in other compounds, acts on the p shells: 2 eV on As and 3 eV on Se. The d shells have U from linear response and J at 70% of the free atom's: 2.9 and 0.48 eV for Nb1; 2.9 and 0.48 eV for Nb2. The double counting is fixed at the bands' own d counts, which holds the shells near those, in place of the density's feedback.", "The paramagnet is an insulator, with a gap of 1.5 eV, where the bands have a gap of 1.5 eV. In their nearest 0.5 eV, the main bodies of states are 2% Nb1 d and 3% Nb2 d on the filled side and 30% Nb1 d and 24% Nb2 d on the empty one.", "Nb1's d shell holds 3.90 electrons with its share of the bonds (3.92 in the bands), and that number fluctuates by ±1.15. Electrons in each orbital: 0.68; 0.70; 0.82; 0.83; 0.88.", "Nb1's moment is 1.66 μB at any instant, as a root mean square along one axis, and 0.06 μB of that lasts rather than being screened. Its d states peak at about −2.3 and +1.1 eV from the middle of the gap.", "Nb2's d shell holds 3.88 electrons with its share of the bonds (3.90 in the bands), and that number fluctuates by ±1.14. Electrons in each orbital, lowest level first: 0.67; 0.72; 0.75; 0.85; 0.88.", "Nb2's moment is 1.67 μB at any instant, as a root mean square along one axis, and 0.00 μB of that lasts rather than being screened. Its d states peak at about −2.4, +1.2 and +2.8 eV from the middle of the gap. Peaks that lie over 1 eV away are rough, and may merge. A broad band may give none, though it holds many states. The gap is found from a self-energy that is continued from imaginary frequencies, so gaps that differ by under about 0.4 eV may differ only by noise."]}, "run_times": {"this_calculation": ["Quantum ESPRESSO, DFPT@PBEsol linear-response Hubbard U with its ground state (34 atoms, 2 perturbed atoms, coarse k- and q-meshes): 70 min on 16 vCPUs (AMD EPYC)."]}}